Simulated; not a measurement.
{"formula": "Ca3Cu2Sn2P4", "space_group": "P-3m1", "property": "Mössbauer parameters", "of": {"nucleus": "119Sn"}, "method": {"name": "r²SCAN+rVV10", "program": "dft", "known_error": "In our tests its isomer shifts missed 27 measured ones by 0.12 mm/s on average, and its splittings were typically a quarter off, and too large for tin(II)."}, "notes": ["The parameters are for atoms at rest. Velocities are for the γ ray of 23.87 keV. The splitting has the sign of eQVzz, for the excited level's tabulated quadrupole moment Q of −132 mb (Stone, IAEA, INDC(NDS)-0833, 2021).", "The isomer shift is against CaSnO₃ or SnO₂, from the density at the nucleus by a straight line that is fitted to the measured shifts of 27 sites. How well it ranks similar crystals hasn't been tested.", "Spin–orbit coupling is left out, which can move the gradients at and beside Sn. In our tests it moved some heavy elements' by next to nothing, and Bi's in Bi₂Se₃ by over half."], "caution": "The crystal's structure or ground state is in some doubt; see the notes after the results.", "values": {"sites": {"Sn": {"isomer_shift_mm_per_s": 2.94, "quadrupole_splitting_mm_per_s": 0.8, "Vzz_1e21_V_per_m2": -9.62, "asymmetry": 0, "Vzz_axis": "along c"}}}, "structure": {"cell": {"a": 3.982, "c": 17.304}, "sites": [["Ca", "1a", 0, 0, 0], ["Ca", "2c", 0, 0, 0.227], ["Cu", "2d", "1/3", "2/3", 0.1144], ["Sn", "2d", "1/3", "2/3", 0.5882], ["P", "2d", "1/3", "2/3", 0.3312], ["P", "2d", "1/3", "2/3", 0.8865]], "relaxed_in": "r²SCAN+rVV10", "starting_structure": "a calculated one, made by putting other elements into a structure from the Materials Project or the Crystallography Open Database and relaxing it with the learned potential PET-OMat"}, "ground_state": {"method": "r²SCAN+rVV10", "program": "dft", "energy_above_hull_meV_per_atom": 10, "magnetic_order": "none"}, "notes_on_the_results": {"notes": ["By Löwdin's projections, Sn's valence shell holds 1.71 s and 2.05 p electrons, of which the p orbital along the axis of Vzz holds 0.82 electrons, and the two across it 0.62 each on average. These counts move charge from anions to cations, so they compare only between sites with like neighbours, and to about 0.03 electron. In our tests such counts followed large changes of a gradient, but not always those of about 10%. In a few test crystals an s electron was worth about +3.6 mm/s of shift, and a p electron −0.4.", "The remaining notes are on the crystal's structure and ground state.", "The ground state's bands, in r²SCAN+rVV10, touch or overlap only slightly, and that functional can close a real gap."]}, "run_times": {"this_property": ["r²SCAN+rVV10 single point with electric field gradients, 2 runs (11 atoms): 10 s (441 k-points) and 15 s (972 k-points) on 16 vCPUs (AMD EPYC).", "r²SCAN+rVV10 single point (11 atoms, 441 k-points): 15 s on 16 vCPUs (AMD EPYC).", "Together these used 11 vCPU-minutes."]}}